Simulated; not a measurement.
{"formula": "Y2NiIr4Ge3", "space_group": "P-4m2", "property": "plasma frequency and Fermi velocity", "method": {"name": "r²SCAN", "program": "The DFT code and BoltzTraP2 26.3.1", "known_error": "In our tests on 28 metals, its plasma frequencies missed the measured ones by 13% in the median and were mostly too high, most of all in the magnets Fe and FeSn, at 1.7 and 2.6 times the measured."}, "notes": ["BoltzTraP2 interpolated the bands from 312 irreducible k-points. The sums over the Fermi surface are at 300 K, without spin–orbit coupling. The plasma frequency is Drude's, unscreened. All electrons are taken to have one mean free path λ, which isn't calculated. Correlations that make electrons heavier are left out.", "These are the figures of the magnetic order that is given, and can change much with that order."], "caution": "The crystal's structure or ground state is in some doubt; see the notes after the results.", "structure": {"cell": {"a": 4.117, "c": 10.207}, "sites": [["Y", "2g", 0, 0.5, 0.2472], ["Ni", "1a", 0, 0, 0], ["Ir", "1c", 0.5, 0.5, 0.5], ["Ir", "1d", 0, 0, 0.5], ["Ir", "2g", 0, 0.5, 0.8681], ["Ge", "1b", 0.5, 0.5, 0], ["Ge", "2g", 0, 0.5, 0.633]], "relaxed_in": "r²SCAN", "starting_structure": "a calculated one from the Alexandria database"}, "values": {"plasma_frequency_eV": 2.78, "rms_fermi_velocity_1e5_m_per_s": 3.27, "resistivity_times_mean_free_path_1e-16_ohm_m2": 22.0, "lowest_plasma_frequency_eV": 1.53, "highest_plasma_frequency_eV": 3.23, "resistivity_times_mean_free_path_along_best_axis_1e-16_ohm_m2": 16.4, "resistivity_times_mean_free_path_along_worst_axis_1e-16_ohm_m2": 70.8, "spin_polarisation_of_current_percent": 25}, "ground_state": {"method": "r²SCAN", "program": "dft", "energy_above_hull_meV_per_atom": 44, "magnetic_order": "ferromagnetic", "kind_of_order_is_decided_in_this_method": false}, "notes_on_the_results": {"notes": ["The plasma frequency is 3.23 eV in the ab plane and 1.53 along c, with a root mean square of 2.78.", "The resistivity times λ is 16.4 × 10⁻¹⁶ Ω m² in the ab plane and 70.8 along c, with a harmonic mean of 22.0.", "The mean plasma frequency is 2.20 eV for the majority spin and 1.70 eV for the minority spin, which add in squares. In these sums the two spins have 0.25 and 0.22 states per eV and atom, with root-mean-square velocities of 3.56 and 2.91 × 10⁵ m/s. With one relaxation time, the current's spin polarisation is 25%, in favour of the majority spin.", "The remaining notes are on the crystal's structure and ground state.", "The magnetic order is undecided, since the lowest states are too close to rank with confidence. DFT often gives a metal weak moments that the real one lacks, so this one's may not be real."]}, "run_times": {"this_property": ["r²SCAN single point with band energies, 5 runs (10 atoms, 576 k-points, spin-polarised): from 26 s (bands at 56 k-points) to 54 s (bands at 320 k-points) on 16 vCPUs (AMD EPYC), summing to 3.4 min.", "BoltzTraP2, band interpolation and Boltzmann transport, 3 runs (10 atoms): from 3 s (15 bands, 56 irreducible k-points) to 5 s (16 bands, 312 irreducible k-points) on 4 vCPUs (AMD EPYC), summing to 12 s.", "Together these used 55 vCPU-minutes."]}}